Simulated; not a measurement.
{"reaction": "[TaO(OH)₄(H₂O)]⁻ + C₆H₈O₇ ⇌ [Ta(C₆H₅O₇)(OH)₃]⁻ + 3 H₂O", "what": "Exchange of hydroxide, oxide or water for C₆H₈O₇, to give Ta(V) with 1 × citrate, at a net charge of −1", "ligand": {"name": "citrate", "as_a_neutral_molecule": "C₆H₈O₇", "SMILES_without_its_movable_protons,_and_with_its_donors_numbered": "[O-:1]C(CC([O-:4])=[O:5])(CC([O-:6])=[O:7])C([O-:2])=[O:3]"}, "about": "An equilibrium in water at 25 °C and infinite dilution, of the sort that decides what wet etches, cleans and polishes dissolve and keep in solution. A complex here has one central atom, and is given in its lowest form found, with whatever number of bound waters that has. Ions and ligands are crossed to fill series, so many of these species would really precipitate, polymerise or react further, or form too slowly to be seen, and none of that is considered.", "series": ["Exchange of hydroxide, oxide or water for C₆H₈O₇, to give M(V) with 1 × citrate, at a net charge of −1", "Exchange of hydroxide, oxide or water for L, with a charge of 0, to give Ta(V) with 1 × L, at a net charge of −1", "Exchange of hydroxide, oxide or water for C₆H₈O₇, to give Ta(V) with n × citrate, at a net charge of −1", "Exchange of hydroxide, oxide or water for C₆H₈O₇, to give Ta(V) with 1 × citrate, at a net charge of q"], "method": {"solvent": "There are two models of the water, both inside a continuum. The fuller one gives each solute 12 explicit outer waters, beyond any that are bound to its centre. The other has no outer waters. The continuum has no hydrogen bonds, and hydrates small or highly charged ions too weakly, so without outer waters a reaction that neutralises charge is often too favourable by many powers of ten.", "structures": "The learned potential OrbMol-v2, with a cheap continuum and corrections from DFT, searched the number of bound waters, the donors, the protons' places, the shape and the conformation. The lowest forms were then relaxed in B3LYP-D4 by PySCF, in C-PCM water with SMD's radii, with def2-SVP on H to F, def2-TZVP on heavier atoms (less the main groups' f functions), and diffuse functions on N, chalcogens and halogens. They were ranked by their free energy in ωB97M-V, the main method, less 8 kJ/mol for each bound water, which is our estimate of its gain from outer waters. The lowest was given outer waters, as were any close second and any likely form with one or two more bound waters, which may last only among outer ones. The lowest of those was then taken, by that method and the potential's vibrations, or by DFT's own where those were in doubt. It's used in every method. The model with no outer waters uses the form from which that cluster was begun, which needn't be its own lowest. Except under its clusters, a species is described below as it is with no outer waters.", "outer_waters": "The learned potential searched about 250 arrangements of the outer waters on that form, and B3LYP-D4 relaxed the whole of the likeliest cluster in which the solute keeps its protons and ligands. Its vibrations are from one-sided differences of DFT's forces, less the potential's estimate of their anharmonic error. A solute X has the chemical potential of X(H₂O)₁₂, less that of (H₂O)₁₂ at a twelfth of the liquid's concentration. One minimum so stands for the liquid's many arrangements. Bound waters may come off as it relaxes, which leaves more than 12 outer ones, and those further ones are subtracted at water's own chemical potential. The solute's conformation isn't searched again among the waters, so it may keep an inner hydrogen bond that they would really open. A free ligand, or an ion with only water's ligands, usually has the mean of two or three independent searches. Any CCSD(T) value with outer waters is ωB97M-V's, plus what CCSD(T) changes in the reaction without them, in which each proton is for this counted as H₃O⁺ less H₂O. There is none if a species has another form among the waters.", "free_energies": "All methods share the terms for nuclear motion: a rigid rotor with B3LYP-D4's unscaled harmonic vibrations, from differences of its forces, with Grimme's free-rotor entropy for modes under about 100 cm⁻¹. Small imaginary wavenumbers, which waters' nearly free turns often give, count as real. The terms include the spin's multiplicity and the symmetry number, which for a complex and its clusters is that of its donors on the nearest ideal polyhedron, halved if it's chiral and its ligand isn't. A linear complex has the whole molecule's, if that is larger. Other forms, conformers and orbital degeneracy aren't counted. Solutes are at 1 mol/L, and water is the pure liquid.", "stand_ins": "So it searched again, with a closed-shell element standing in for the centre, for the forms and outer waters of [TaO(OH)₄(H₂O)]⁻, and for the forms and outer waters of [Ta(C₆H₅O₇)(OH)₃]⁻. DFT relaxed both results with the real element, and the second was taken if it was clearly lower or a new form.", "open_forms": "Where one of the free ligand's lowest forms was closed by a hydrogen bond from an acidic OH, its open conformers were searched too, and the lowest was also given outer waters, unless it lay far higher.", "energies": "Final energies are single points by PySCF, in the def2-TZVPD basis with density fitting, in SMD's continuum of water at 25 °C, with SMD18's radii for Br and I and at least 2 Å for each metal. Elements past Kr have def2's scalar-relativistic core potentials, and there is no other relativity, no spin–orbit coupling and no counterpoise correction. The second continuum is C-PCM, with 1.2 times the van der Waals radii (1.32 Å for H, and at least 2.4 Å for metals) and no surface tensions. The values in a vacuum are on the same structures. There most ions with two or more negative charges don't bind their last electrons, which only the basis holds in.", "water": "With outer waters, a water molecule's chemical potential is the step from (H₂O)₁₂ to (H₂O)₁₃, by the means of about 16 searches of each. Without them, it's that of one molecule in the continuum, at 55.34 mol/L.", "properties": "Charges, spins and Wiberg's bond orders are of ωB97M-V's orbitals in SMD, in intrinsic atomic orbitals that are built on the free atoms' Hartree–Fock orbitals. The frontier levels are that calculation's too, where the lowest empty one is often a diffuse state, and the dipole is about the centre of mass.", "tests": "Of 464 species that were searched again with twice the starts, 13 came out over 14 kJ/mol lower with outer waters, which is 2.5 powers of ten in a constant, and 13 as much higher. The largest fall was 25 kJ/mol. Of 925 searches of outer waters on ions that had several, 1 ended over 25 kJ/mol above their middle one, or the lower of two. Such a stray is left out, but wouldn't be noticed in a complex with a ligand, which nearly always has only one. In 189 reactions with no outer waters, ωB97M-V/def2-QZVPPD was 2.9 kJ/mol from the main method on average (4.2% of their free energies' mean size). In 189 reactions with no outer waters, ωB97M-V by Psi4 was 0.9 kJ/mol from the main method on average (1.3% of their free energies' mean size).", "runs": "The runs below include those on rival forms, whose warnings needn't apply to the forms that are used."}, "results": [{"model": "with 12 outer waters", "equation": "[TaO(OH)₄(H₂O)]⁻ + C₆H₈O₇ ⇌ [Ta(C₆H₅O₇)(OH)₃]⁻ + 3 H₂O", "known_error": "We found too few measured constants of this sort to check it. As a rough guide, this is the check of our binding constants. Against 553 binding constants that were measured, or follow from measured constants, ωB97M-V's values with 12 outer waters were 2.5 powers of ten off on average (50% of their mean size), with a mean error of +1.8.", "scatter": "Independent searches of one solute's outer waters scatter by about 6 kJ/mol, which here is a standard deviation of about 1.4 in the value.", "log₁₀ K of exchange": {"ωB97M-V": 14.7, "PBE0-D3(BJ)": 18.0, "r²SCAN-D4": 15.3}, "agreement": "The 3 methods agree in sign, and span 3.3, or 22% of ωB97M-V's value. They share the structures and the model of the water, whose errors aren't in that spread."}, {"model": "with no outer waters", "equation": "[TaO(OH)₄(H₂O)]⁻ + C₆H₈O₇ ⇌ [Ta(C₆H₅O₇)(OH)₃]⁻ + 3 H₂O", "known_error": "We found too few measured constants of this sort to check it. As a rough guide, this is the check of our binding constants. Against 553 binding constants that were measured, or follow from measured constants, ωB97M-V's values with no outer waters were 9.3 powers of ten off on average (185% of their mean size), with a mean error of +9.3.", "log₁₀ K of exchange": {"ωB97M-V": 20.2, "PBE0-D3(BJ)": 22.3, "r²SCAN-D4": 21.1, "LC-ωPBE-D3(BJ)": 22.7}, "agreement": "The 4 methods agree in sign, and span 2.5, or 12% of ωB97M-V's value. They share the structures and the model of the water, whose errors aren't in that spread.", "in_another_continuum": {"ωB97M-V in C-PCM": 22.8}}], "free_energy's_parts_kJ_per_mol": {"ωB97M-V energy in a vacuum": -203.4, "ωB97M-V SMD solvation": 124.4, "B3LYP-D4 nuclear motion, with spin and symmetry": -36.5, "total with no outer waters": -115.4, "ωB97M-V change to the model with outer waters": 31.6, "total with 12 outer waters": -83.8}, "species": [{"species": "[TaO(OH)₄(H₂O)]⁻", "spin": "singlet", "coordination_number": 6, "shape": "distorted octahedral", "opposite_each_other": ["H₂O and O", "OH and OH", "OH and OH"], "bonds_to_the_centre": [{"donor": "O", "B3LYP-D4_lengths_Å": [1.787], "ωB97M-V_bond_orders": [1.6]}, {"donor": "OH", "B3LYP-D4_lengths_Å": [1.994, 2.007, 2.034, 2.035], "ωB97M-V_bond_orders": [0.76, 0.73, 0.65, 0.65]}, {"donor": "H₂O", "B3LYP-D4_lengths_Å": [2.523], "ωB97M-V_bond_orders": [0.16]}], "ωB97M-V_charges_e": {"Ta": 1.88, "H₂O": 0.1, "OH, on average": -0.53, "O": -0.88}, "most_positive_proton": {"on": "O", "ωB97M-V_charge_e": 0.424, "B3LYP-D4_bond_length_Å": 0.97}, "ωB97M-V_levels_eV": {"highest filled": -10.027, "lowest empty": 0.773}, "ωB97M-V_dipole_D": 13.28, "ωB97M-V_SMD_solvation_energy_kJ_per_mol": -378.6, "B3LYP-D4_zero_point_energy_kJ_per_mol": 201.5, "symmetry_number": 4, "searched": {"relaxations by the learned potential": 528, "constitutions ranked by DFT": 20, "forms that DFT began to relax": 14}, "other_forms": [{"form": "[Ta(OH)₆]⁻", "spin": "singlet", "shape": "octahedral", "donors": {"OH": 6}, "free_energy_above_it_with_no_outer_waters_kJ_per_mol": {"ωB97M-V": -2.2, "PBE0-D3(BJ)": 0.2, "r²SCAN-D4": -2.7, "LC-ωPBE-D3(BJ)": -3.8}}, {"form": "[TaO(OH)₄]⁻", "spin": "singlet", "shape": "trigonal bipyramidal", "donors": {"OH": 4, "O": 1}, "free_energy_above_it_with_no_outer_waters_kJ_per_mol": {"ωB97M-V": -0.4, "PBE0-D3(BJ)": -6.9, "r²SCAN-D4": -1.3, "LC-ωPBE-D3(BJ)": -3.8}}], "forms_compared_with_outer_waters": {"about": "Each is from its own search, and as DFT left it. Their free energies are by ωB97M-V and the learned potential's vibrations, and are unsure by about 10 kJ/mol. ", "forms": [{"form": "[TaO(OH)₄(H₂O)]⁻", "spin": "singlet", "shape": "octahedral", "donors": {"H₂O": 1, "OH": 4, "O": 1}, "free_energy_kJ_per_mol": 0}, {"form": "[Ta(OH)₆]⁻", "spin": "singlet", "shape": "octahedral", "donors": {"OH": 6}, "free_energy_kJ_per_mol": 18}]}, "its_clusters_with_outer_waters": [{"hydrogen_bonds_given_to_the_outer_waters": 6, "hydrogen_bonds_taken_from_them": 7, "ωB97M-V_charge_on_them_e": -0.27, "B3LYP-D4_bonds_to_the_centre_Å": {"O": [1.789], "OH": [1.971, 2.011, 2.039, 2.081], "H₂O": [2.426]}, "ωB97M-V_chemical_potential_less_that_with_no_outer_waters_kJ_per_mol": -10.8}, {"hydrogen_bonds_given_to_the_outer_waters": 4, "hydrogen_bonds_taken_from_them": 7, "ωB97M-V_charge_on_them_e": -0.29, "B3LYP-D4_bonds_to_the_centre_Å": {"O": [1.802], "OH": [1.969, 2.004, 2.025, 2.089], "H₂O": [2.365]}, "ωB97M-V_chemical_potential_less_that_with_no_outer_waters_kJ_per_mol": -11.0}]}, {"species": "C₆H₈O₇", "spin": "singlet", "the_ligands'_movable_protons_are_on": {"alcohol O": 1, "carboxyl O (like atom 4)": 2, "carboxyl O (like atom 2)": 1}, "most_positive_proton": {"on": "O", "ωB97M-V_charge_e": 0.437, "B3LYP-D4_bond_length_Å": 0.977}, "ωB97M-V_most_negative_donor's_charge_e": -0.63, "ωB97M-V_levels_eV": {"highest filled": -10.718, "lowest empty": 0.805}, "ωB97M-V_dipole_D": 6.27, "ωB97M-V_SMD_solvation_energy_kJ_per_mol": -93.7, "B3LYP-D4_zero_point_energy_kJ_per_mol": 398.0, "symmetry_number": 1, "searched": {"relaxations by the learned potential": 528, "constitutions ranked by DFT": 5, "forms that DFT began to relax": 12}, "other_forms": [{"form": "C₆H₈O₇", "spin": "singlet", "the_ligands'_movable_protons_are_on": {"alcohol O": 1, "carboxyl O (like atom 4)": 2, "carboxyl O (like atom 2)": 1}, "conformation": "closed by a hydrogen bond from an acidic OH to another of its oxygens", "free_energy_above_it_with_no_outer_waters_kJ_per_mol": {"ωB97M-V": 4.2, "PBE0-D3(BJ)": 1.1, "r²SCAN-D4": 2.1, "LC-ωPBE-D3(BJ)": 2.2}}], "forms_compared_with_outer_waters": {"about": "Each is from its own search, and as DFT left it. Their free energies are by ωB97M-V and the learned potential's vibrations, and are unsure by about 10 kJ/mol. ", "forms": [{"form": "C₆H₈O₇", "spin": "singlet", "the_ligands'_movable_protons_are_on": {"alcohol O": 1, "carboxyl O (like atom 4)": 2, "carboxyl O (like atom 2)": 1}, "free_energy_kJ_per_mol": 0}, {"form": "C₆H₈O₇", "spin": "singlet", "the_ligands'_movable_protons_are_on": {"alcohol O": 1, "carboxyl O (like atom 4)": 2, "carboxyl O (like atom 2)": 1}, "conformation": "closed by a hydrogen bond from an acidic OH to another of its oxygens", "free_energy_kJ_per_mol": 3}]}, "its_clusters_with_outer_waters": [{"hydrogen_bonds_given_to_the_outer_waters": 3, "hydrogen_bonds_taken_from_them": 6, "ωB97M-V_charge_on_them_e": 0.13, "ωB97M-V_chemical_potential_less_that_with_no_outer_waters_kJ_per_mol": -11.0}, {"hydrogen_bonds_given_to_the_outer_waters": 3, "hydrogen_bonds_taken_from_them": 5, "ωB97M-V_charge_on_them_e": 0.15, "ωB97M-V_chemical_potential_less_that_with_no_outer_waters_kJ_per_mol": -15.3}, {"hydrogen_bonds_given_to_the_outer_waters": 3, "hydrogen_bonds_taken_from_them": 6, "ωB97M-V_charge_on_them_e": 0.14, "ωB97M-V_chemical_potential_less_that_with_no_outer_waters_kJ_per_mol": -0.6}]}, {"species": "[Ta(C₆H₅O₇)(OH)₃]⁻", "spin": "singlet", "coordination_number": 6, "shape": "distorted octahedral", "opposite_each_other": ["OH and alcohol O of C₆H₅O₇", "OH and carboxyl O (like atom 2) of C₆H₅O₇", "OH and carboxyl O (like atom 4) of C₆H₅O₇"], "bonds_to_the_centre": [{"donor": "alcohol O of C₆H₅O₇", "B3LYP-D4_lengths_Å": [1.973], "ωB97M-V_bond_orders": [0.77]}, {"donor": "carboxyl O (like atom 4) of C₆H₅O₇", "B3LYP-D4_lengths_Å": [2.122], "ωB97M-V_bond_orders": [0.46]}, {"donor": "carboxyl O (like atom 2) of C₆H₅O₇", "B3LYP-D4_lengths_Å": [2.179], "ωB97M-V_bond_orders": [0.4]}, {"donor": "OH", "B3LYP-D4_lengths_Å": [1.927, 1.931, 1.932], "ωB97M-V_bond_orders": [0.94, 0.92, 0.91]}], "ωB97M-V_charges_e": {"Ta": 1.99, "C₆H₅O₇": -1.85, "OH, on average": -0.38}, "the_ligands'_movable_protons_are_on": {"carboxyl O (like atom 4)": 1}, "most_positive_proton": {"on": "O", "ωB97M-V_charge_e": 0.42, "B3LYP-D4_bond_length_Å": 0.969}, "ωB97M-V_levels_eV": {"highest filled": -10.086, "lowest empty": 0.777}, "ωB97M-V_dipole_D": 9.4, "ωB97M-V_SMD_solvation_energy_kJ_per_mol": -255.4, "B3LYP-D4_zero_point_energy_kJ_per_mol": 411.1, "symmetry_number": 0.5, "searched": {"relaxations by the learned potential": 1848, "constitutions ranked by DFT": 157, "forms that DFT began to relax": 27}, "B3LYP-D4_harmonic_wavenumbers_cm⁻¹": "54 57 74 88 109 119 137 154 176 188 195 207 226 238 240 260 272 298 300 310 328 369 397 447 451 492 510 524 553 562 606 633 633 646 670 697 723 758 824 870 902 923 949 968 986 1080 1126 1150 1214 1274 1313 1330 1337 1362 1394 1408 1418 1488 1632 1650 1742 2840 3061 3062 3126 3146 3810 3813 3821", "B3LYP-D4_atoms_Å": "Ta 0.000 0.000 0.000; O 1.326 0.871 -1.173; C 2.360 1.636 -0.600; C 1.817 3.040 -0.261; C 0.519 3.088 0.540; O -0.150 1.991 0.718; O 0.132 4.172 0.987; C 3.521 1.707 -1.616; C 4.644 2.700 -1.367; O 5.051 3.445 -2.248; O 5.214 2.712 -0.174; C 2.754 0.899 0.705; O 1.851 0.104 1.145; O 3.842 1.097 1.270; H 2.566 3.634 0.283; H 1.621 3.564 -1.211; H 3.082 1.953 -2.590; H 3.980 0.707 -1.697; O -1.631 0.340 -0.978; O 0.324 -1.747 -0.744; O -0.698 -0.609 1.694; H 4.753 2.067 0.462; H -2.095 1.190 -1.008; H 0.857 -1.955 -1.526; H -0.271 -0.574 2.562", "its_clusters_with_outer_waters": [{"hydrogen_bonds_given_to_the_outer_waters": 3, "hydrogen_bonds_taken_from_them": 7, "ωB97M-V_charge_on_them_e": -0.11, "B3LYP-D4_bonds_to_the_centre_Å": {"alcohol O of C₆H₅O₇": [2.028], "carboxyl O (like atom 4) of C₆H₅O₇": [2.158], "carboxyl O (like atom 2) of C₆H₅O₇": [2.175], "OH": [1.905, 1.909, 1.911]}, "ωB97M-V_chemical_potential_less_that_with_no_outer_waters_kJ_per_mol": -15.3}], "the_first_cluster's_B3LYP-D4_atoms_Å": "Ta 0.000 0.000 0.000; O 1.191 1.022 -1.285; C 2.323 1.691 -0.762; C 1.893 3.064 -0.208; C 0.653 3.061 0.672; O 0.024 1.966 0.889; O 0.274 4.145 1.159; C 3.360 1.848 -1.897; C 4.530 2.796 -1.685; O 4.857 3.608 -2.539; O 5.231 2.693 -0.568; C 2.844 0.814 0.399; O 2.008 -0.041 0.834; O 3.981 0.978 0.886; H 2.707 3.531 0.366; H 1.680 3.735 -1.055; H 2.818 2.204 -2.781; H 3.781 0.858 -2.137; O -1.689 0.456 -0.768; O 0.196 -1.707 -0.823; O -0.474 -0.606 1.747; H 4.828 2.010 0.063; H -2.100 1.372 -0.873; H 0.450 -2.067 -1.716; H 0.046 -0.441 2.580; O 0.594 -2.720 -3.259; H 1.108 -3.535 -3.359; H -0.366 -2.964 -3.388; O -2.633 2.842 -1.252; H -2.568 3.436 -0.467; H -1.850 3.041 -1.821; O 3.704 0.198 3.597; H 4.159 -0.644 3.751; H 3.890 0.415 2.657; O 0.961 -0.056 3.956; H 1.938 0.003 3.814; H 0.849 -0.678 4.690; O -0.373 2.916 -2.821; H -0.625 2.392 -3.613; H 0.160 2.285 -2.294; O -2.055 -3.132 -3.335; H -2.304 -2.172 -3.365; H -2.138 -3.360 -2.381; O -2.450 4.438 1.016; H -2.895 3.992 1.752; H -1.486 4.330 1.199; O -2.642 -0.457 -3.256; H -2.313 -0.189 -2.370; H -2.082 0.053 -3.884; O 1.337 -0.130 -3.860; H 1.123 -1.080 -3.722; H 1.330 0.256 -2.957; O -2.020 -3.426 -0.535; H -1.722 -4.278 -0.182; H -1.229 -2.845 -0.497; O -0.888 1.031 -4.820; H -0.035 0.573 -4.579; H -0.885 1.127 -5.784; O 1.616 6.495 0.587; H 1.098 7.190 1.019; H 1.135 5.659 0.795"}], "run_times": ["a search by a learned potential (OrbMol-v2, with a cheap continuum), with single points by B3LYP-D4 in C-PCM water in PySCF, 2 runs (3 to 13 atoms): 18 to 87 s each on 8 vCPUs (AMD EPYC).", "relaxation of the likeliest forms by B3LYP-D4 in C-PCM water, in PySCF, 5 runs (13 to 21 atoms): 68 to 549 s each on 8 vCPUs (AMD EPYC, Intel Xeon).", "a search by a learned potential (OrbMol-v2, with a cheap continuum), with single points and forces by B3LYP-D4 in C-PCM water in PySCF (16 atoms): 181 s on 8 vCPUs (Intel Xeon).", "a search by a learned potential (OrbMol-v2, with a cheap continuum and a closed-shell stand-in for the centre), with single points by B3LYP-D4 in C-PCM water in PySCF (13 atoms): 87 s on 8 vCPUs (AMD EPYC).", "a search by a learned potential (OrbMol-v2, with a cheap continuum and a closed-shell stand-in for the centre), with single points and forces by B3LYP-D4 in C-PCM water in PySCF (16 atoms): 122 s on 8 vCPUs (AMD EPYC).", "relaxation of the likeliest forms by B3LYP-D4 in C-PCM water, in PySCF, 2 runs (3 to 7 atoms): 17 to 40 s each on 4 vCPUs (AMD EPYC).", "vibrations by B3LYP-D4 in C-PCM water, in PySCF, 2 runs (3 to 10 atoms): 5 to 181 s each on 4 vCPUs (AMD EPYC, Intel Xeon).", "def2-TZVPD single points in PySCF, in four functionals in SMD water, and in ωB97M-V also in C-PCM and a vacuum, 15 runs (3 to 21 atoms): 11 to 1,113 s each on 4 vCPUs (AMD EPYC, Intel Xeon).", "vibrations by B3LYP-D4 in C-PCM water, in PySCF, 5 runs (13 to 25 atoms): 173 to 1,184 s each on 16 vCPUs (AMD EPYC, Intel Xeon).", "a search for forms with more bound waters by a learned potential (OrbMol-v2, with a cheap continuum), with single points by B3LYP-D4 in C-PCM water in PySCF, 2 runs (16 to 28 atoms): 44 to 90 s each on 8 vCPUs (AMD EPYC, Intel Xeon).", "a search of outer waters by a learned potential (OrbMol-v2, with a cheap continuum), 11 runs (49 to 61 atoms): 713 to 1,247 s each on 32 vCPUs (AMD EPYC, Intel Xeon).", "relaxation with outer waters by B3LYP-D4 in C-PCM water, in PySCF, 14 runs (49 to 57 atoms): 492 to 1,377 s each on 16 vCPUs (AMD EPYC, Intel Xeon).", "a search of outer waters by a learned potential (OrbMol-v2, with a cheap continuum), with a closed-shell stand-in for the centre, 5 runs (49 to 61 atoms): 1,105 to 1,838 s each on 32 vCPUs (AMD EPYC).", "def2-TZVPD single points in PySCF, in three functionals in SMD water, 4 runs (49 atoms): 984 to 1,106 s each on 16 vCPUs (AMD EPYC, Intel Xeon).", "vibrations with outer waters by B3LYP-D4 in C-PCM water, in PySCF, 17 runs (49 to 61 atoms): 1,273 to 3,235 s each on 32 vCPUs (AMD EPYC, Intel Xeon).", "a search by a learned potential (OrbMol-v2, with a cheap continuum), with single points by B3LYP-D4 in C-PCM water in PySCF, 2 runs (21 to 31 atoms): 308 to 522 s each on 16 vCPUs (AMD EPYC, Intel Xeon).", "a search by a learned potential (OrbMol-v2, with a cheap continuum), with single points and forces by B3LYP-D4 in C-PCM water in PySCF, 3 runs (21 to 34 atoms): 368 to 1,186 s each on 16 vCPUs (AMD EPYC).", "def2-TZVPD single points in PySCF, in three functionals in SMD water, 7 runs (57 to 61 atoms): 830 to 1,497 s each on 32 vCPUs (AMD EPYC, Intel Xeon).", "relaxation of the likeliest forms by B3LYP-D4 in C-PCM water, in PySCF, 4 runs (28 to 31 atoms): 641 to 1,028 s each on 16 vCPUs (AMD EPYC, Intel Xeon).", "a search by a learned potential (OrbMol-v2, with a cheap continuum and a closed-shell stand-in for the centre), with single points by B3LYP-D4 in C-PCM water in PySCF (31 atoms): 589 s on 16 vCPUs (AMD EPYC).", "a search by a learned potential (OrbMol-v2, with a cheap continuum and a closed-shell stand-in for the centre), with single points and forces by B3LYP-D4 in C-PCM water in PySCF, 2 runs (31 to 34 atoms): 934 to 1,529 s each on 16 vCPUs (AMD EPYC, Intel Xeon).", "def2-TZVPD single points in PySCF, in four functionals in SMD water, and in ωB97M-V also in C-PCM and a vacuum, 6 runs (25 to 28 atoms): 698 to 1,227 s each on 8 vCPUs (AMD EPYC, Intel Xeon).", "relaxation with outer waters by B3LYP-D4 in C-PCM water, in PySCF, 2 runs (61 atoms): 1,031 to 1,629 s each on 32 vCPUs (AMD EPYC, Intel Xeon)."]}